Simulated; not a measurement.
{"step": "Si2Cl6* → 2 SiCl3*", "covered_by": "Co*, 24 in the cell, or 20.5 a nm²", "face": "CoSi(100)", "about": "Part of a network of reactions for the thermal atomic layer deposition of CoSi on itself. The slab was cut from the crystal at rev-vdW-DF2's lattice (a = 4.419 Å), and is 7.5 Å thick, with its lowest 50% of atoms held and Co and Si outermost. In rev-vdW-DF2 it had the lowest surface energy, by only 1 to 3%, of 29 endings of 6 low-index faces that aren't polar, each in its smallest cell, at chemical potentials midway between those of the film's equilibria with its two neighbouring solids. In rev-vdW-DF2's tests of this slab with Cl, CO and an adatom, a finer k-mesh than the energies' moved an energy of adsorption by up to 0.008 eV (0.5%), a wider cell (where the site was the same) by 0.005 eV (0.3%), and more held layers by 0.01 eV (0.7%), where the percentages are of those energies' mean size. The clean slab has no moment in rev-vdW-DF2, but r²SCAN+rVV10 has a magnetic state that is 20 meV an atom lower, which isn't used.", "method": "Plane-wave PAW DFT in our DFT code. rev-vdW-DF2 made the structures and vibrations, from starts that learned potentials proposed, and r²SCAN+rVV10, optB88-vdW and RPBE are single points on those structures. optB88-vdW is close kin to rev-vdW-DF2, so their agreement shows little. RPBE has no dispersion, so it binds large fragments too weakly, to the slab and to each other. A star marks what is adsorbed. Energies are electronic, with no zero-point energy unless they say so. PET-MAD ran with D3 dispersion. The slab is Co48Si48, with its lowest 48 atoms held, in a cell of 1.17 nm² by 27.5 Å, with a dipole correction. Its k-mesh is 2×2 shifted for structures and 3×3 for energies, which are extrapolated from a Gaussian smearing of 0.2 eV. Each energy had a search for lower electronic states. rev-vdW-DF2's also tested for a magnet, and the other methods have spin only where it found one. In a bond or a structure the slab's atoms are marked (s) and the layer's (l), and z is from the slab's highest atom under the layer alone. Atoms count as bonded within 1.22 times the sum of their covalent radii plus 0.1 Å, and hollows of different stacking aren't told apart. Wavenumbers are with the slab held still, so by the reduced mass the stretch of a bond to one of its atoms is too low, by up to about half where that atom is much the lighter. The layer is held still too, so the stretch of a heavy atom's bond to one of its light atoms can be several times too low. The layer serves as the surface. Its atoms stay near their places in the lowest arrangement found in which all touch the slab, and none of the slab's moves by over about 1.8 Å. Each energy is taken against that layer alone. Whatever the equation names is added to the whole layer. Whether such a layer would form, or last at a process's temperature, isn't tested here. Each reactant and product is at its lowest found, in a cell of its own with the whole layer. But Si2Cl6* was sought by landing the free molecule, so a lower form may lie behind a barrier. A path may pass through such a form, and the values still count from the given one.", "the_layer_alone_in_rev-vdW-DF2": {"copies_by_their_bonds": {"Co to 1 Co and 1 Si": 12, "Co to 2 Co and 3 Si": 6, "Co to 3 Co and 2 Si": 6}, "contacts_of_bonding_length_between_copies": {"Co–Co": 72}}, "search": "The learned potential PET-MAD began 18 scans and 40 guesses with the bonds half made, and refined the lowest. DFT tried 2 of its lowest paths, and a lower one may exist. Moves between sites are taken to be faster than the step.", "known_errors": ["Against 15 barriers of small molecules on Ru, Rh, Ir and NiAl, derived from measurements (three are those of functionals that match molecular beams, one of them RPBE), the mean absolute error was 0.41 eV (46% of the mean size) in rev-vdW-DF2, 0.50 (55%) in r²SCAN+rVV10, 0.35 (39%) in optB88-vdW and 0.16 (18%) in RPBE. On average rev-vdW-DF2 put the 7 from the gas 0.56 eV (77%) too low, the 5 splittings on the surface 0.29 eV (31%) too low and the 3 recombinations 0.28 eV (22%) too high. In rev-vdW-DF2, 29 differences between them of over 0.2 eV (0.87 on average) were 58% off, and 86% had the right sign. So rev-vdW-DF2 missed our pass mark (0.2 eV and 25%, with differences under 50% off and 85% right in sign). RPBE met it. Trends between faces are barely tested. No measured case had a halogen, a precursor or a large ligand, or was on Mo or a silicide.", "That check is of clean faces. Among spectators only two values were checked, water's binding among O on Ru and CO's barrier to burning among O on Rh (with 0.44 of a layer, against the measured 0.5), and the mean absolute error was 0.18 eV (20% of the mean size) in rev-vdW-DF2, 0.33 (37%) in r²SCAN+rVV10, 0.18 (21%) in optB88-vdW and 0.27 (30%) in RPBE. These are too few for a pass.", "A lower arrangement may exist. A fragment that is no step's reactant has seldom had such a start.", "Of 161 random states and tops on covered faces, a search twice as long from another seed found one lower by over 0.1 eV for 29 (18%), by 1.12 eV at most, and only a higher one for 25. It found one for 1 of the 2 that had none.", "In 14 random cases with no spin in the narrower cells, VASP's r²SCAN+rVV10 gave the saddles' heights over their two ends within 0.008 eV of this program's on average (1.0% of their mean size), and 0.04 eV at worst."], "outcome": "On the lowest proposed path DFT couldn't converge this step's saddle, so the barrier is only an estimate, which may be too high or too low. The top is no stationary point: DFT relaxed it with its reacting coordinates held where PET-MAD's path was highest, and with springs on any other bond within the adsorbate that was about to part. ", "top_above_the_reactants_eV": {"clean": {"rev-vdW-DF2": 0.24, "r²SCAN+rVV10": 0.35, "optB88-vdW": 0.3, "RPBE": 0.46}}, "top_above_the_free_molecule_eV": {"clean": {"rev-vdW-DF2": -1.5, "r²SCAN+rVV10": -1.51, "optB88-vdW": -1.47, "RPBE": 0.61}}, "in_rev-vdW-DF2": {"apart": {"Si2Cl6*": "Cl to 1 Co (×4)"}, "at_the_top": {"bonds_to_the_slab_Å": {"Cl3–Co(l)": [2.41], "Cl4–Co(l)": [2.4], "Cl7–Co(l)": [2.47], "Cl8–Co(l)": [2.39]}, "own_bonds_Å": {"Cl1–Si2": 2.05, "Si2–Cl3": 2.09, "Si2–Cl4": 2.09, "Si2–Si5": 2.34, "Si5–Cl6": 2.05, "Si5–Cl7": 2.07, "Si5–Cl8": 2.09}, "bader_charge_e": -0.17, "bader_charges_e": {"Cl1": -0.71, "Si2": 2.05, "Cl3": -0.72, "Cl4": -0.72, "Si5": 2.07, "Cl6": -0.71, "Cl7": -0.72, "Cl8": -0.72}, "work_function_eV": {"the_layer_alone": 5.01, "with_it": 4.18}, "moment_of_the_cell_μB": {"the_layer_alone": 41.32, "with_it": 39.71}, "wavenumbers_cm-1": "27 33 37 55 60 66 72 83 92 114 125 140 158 171 177 186 202 291 397 496 512 524 537 563", "structure_Å": "Cl1 0.00 0.00 7.32; Si2 -0.65 0.03 5.38; Cl3 0.22 1.73 4.54; Cl4 0.07 -1.72 4.49; Si5 -3.00 -0.01 5.39; Cl6 -3.67 -0.06 7.33; Cl7 -3.63 -1.75 4.45; Cl8 -3.91 1.65 4.52; Co(l) 0.12 2.00 2.14; Co(l) -0.57 -1.99 2.19; Co(l) -3.00 -1.10 2.16; Co(l) -3.80 1.20 2.17"}}, "notes": ["Si2Cl6* is bound differently on the clean face (Cl to 1 Co (×3); Si to 1 Co), so the two faces' values are of unlike states.", "Si2Cl6* is taken as it lands from the gas, with no full bond from its Si to the slab. A form with one may be much lower, and may be the one in which it lands on another face.", "Past the top further bonds part, to give 2 SiCl* + 4 Cl*, so the path doesn't end at the equation's products.", "The two faces' tops are bound in unlike ways, so their difference includes a change of path.", "In RPBE the reactant lies above the free molecule at this structure, so barriers and rates from that state mean little there."], "doubts": ["Some of these results are doubtful; see the notes after them."], "notes_on_the_results": {"doubts": ["Si2Cl6* has a moment, but r²SCAN+rVV10 would make the whole slab a magnet. So that method ran without spin, and its energy includes rev-vdW-DF2's change with spin, of -4.49 eV.", "On PET-MAD 23 of 112 starts of Si2Cl6* broke up, so it may split as it lands. Its state is only the lowest that stayed whole.", "In rev-vdW-DF2 2 of 5 starts of Si2Cl6* on the clean face didn't stay as they were. The lowest of those became SiCl2SiCl3* + Cl*, 0.03 eV above the given state, which may be short-lived.", "The top has a moment, but r²SCAN+rVV10 would make the whole slab a magnet. So that method ran without spin, and its energy includes rev-vdW-DF2's change with spin, of -4.47 eV.", "The layer alone has a moment, but r²SCAN+rVV10 would make the whole slab a magnet. So that method ran without spin, and its energy includes rev-vdW-DF2's change with spin, of -4.89 eV."]}, "run_times": ["a search for a fragment's layers with the learned potential PET-MAD (124 atoms): 4,373 s on 16 vCPUs (AMD EPYC).", "anneals by molecular dynamics, and relaxations with a learned potential, and not DFT (120 atoms): 119 s on one shared H100.", "relaxations with a learned potential, and not DFT (120 atoms): 2 s on one shared H100.", "rev-vdW-DF2 relaxation of a slab in our DFT code, 4 runs (120 atoms): 285 to 376 s each on 16 vCPUs (AMD EPYC).", "rev-vdW-DF2 single point on a slab in our DFT code, with a search for lower electronic states, 3 runs (120 to 128 atoms): 241 to 279 s each on 32 vCPUs (AMD EPYC).", "a search for a fragment's poses with the learned potential PET-MAD (128 atoms): 1,587 s on 16 vCPUs (AMD EPYC).", "a search for a step's saddles with the learned potential PET-MAD (128 atoms): 3,175 s on 16 vCPUs (AMD EPYC).", "rev-vdW-DF2 search for a saddle and its ends in our DFT code, with the learned potential PET-MAD choosing the steps (128 atoms): 24,475 s on 16 vCPUs (Intel Xeon).", "r²SCAN+rVV10 single point on a slab in our DFT code, with a search for lower electronic states, 2 runs (120 to 128 atoms): 289 to 385 s each on 16 vCPUs (AMD EPYC, Intel Xeon).", "rev-vdW-DF2 single point on a slab in our DFT code, with a search for lower electronic states, 3 runs (120 to 128 atoms): 103 to 682 s each on 16 vCPUs (AMD EPYC, Intel Xeon).", "optB88-vdW single point on a slab in our DFT code, with a search for lower electronic states, 2 runs (120 to 128 atoms): 281 to 555 s each on 32 vCPUs (AMD EPYC, Intel Xeon).", "RPBE single point on a slab in our DFT code, with a search for lower electronic states, 2 runs (120 to 128 atoms): 314 to 804 s each on 32 vCPUs (AMD EPYC).", "rev-vdW-DF2 force constants of an adsorbate by finite differences in our DFT code, 2 runs (128 atoms): 1,398 to 1,402 s each on 16 vCPUs (Intel Xeon)."]}